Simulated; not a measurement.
{"formula": "CsKCa2As2", "space_group": "P4mm", "property": "spin–orbit splittings at the band edges", "method": {"name": "r²SCAN with spin–orbit coupling", "program": "dft", "known_error": "In our tests on 11 semiconductors with no atom heavier than tellurium, r²SCAN's split-off energies were typically 5% under the measured ones (in Carrier and Wei, arXiv:cond-mat/0403409), while its gaps are usually too narrow, and its spin splittings have had only one test against measurement (Sakano et al., arXiv:1205.3005)."}, "notes": ["The bands, and so the gap, were made self-consistent with spin–orbit coupling, with no atom moved.", "Coordinates of k are in the reciprocal axes of the conventional cell.", "The remaining notes are on the crystal's structure and ground state.", "The gap in r²SCAN+rVV10 is typically 20 to 30% too narrow, by our tests."], "structure": {"cell": {"a": 5.12, "c": 7.951}, "sites": [["Cs", "1a", 0, 0, 0], ["K", "1b", 0.5, 0.5, 0.2531], ["Ca", "2c", 0.5, 0, 0.6253], ["As", "1a", 0, 0, 0.4423], ["As", "1b", 0.5, 0.5, 0.8122]], "relaxed_in": "r²SCAN+rVV10", "starting_structure": "a calculated one from the Open Quantum Materials Database"}, "values": {"r²SCAN_gap_without_the_coupling_eV": 1.75, "r²SCAN_gap_with_the_coupling_eV": 1.73, "valence_top_at": "near k = (0.5, 0.48, 0)", "conduction_bottom_at": "Γ", "valence_spin_splitting_meV": 6, "valence_spin_splitting_coefficient_α_eV_Å": 0.11, "conduction_spin_splitting_meV": 0, "conduction_spin_splitting_coefficient_α_eV_Å": "under 0.05"}, "ground_state": {"method": "r²SCAN+rVV10", "program": "dft", "energy_above_hull_meV_per_atom": 13, "magnetic_order": "none"}, "notes_on_the_results": {"notes": ["Without the coupling, neither edge is a threefold level that lies clear of the other bands, so no split-off energy is given.", "Spins at the valence edge: the band's two branches lie 5.6 meV apart. The edge lies 0.026 Å⁻¹ from M, where time reversal makes them meet, and 1.4 meV higher than the band there. Near M they part by 2αk, with a linear coefficient α of 0.11 eV Å across [0 0 1] and next to nothing along it. The spins circle round the point at right angles to k, in Rashba's pattern. Their component along any one axis makes up at most 50% of their squared length, with each direction of k weighted by its splitting squared. Rashba's pattern makes up 100% of the spins' squared length, with the same weights.", "Spins at the conduction edge: the band's two branches lie within 1 meV of each other. Near Γ they have no splitting that is linear in k, or one with a coefficient under 0.05 eV Å. The fit gives about 0.048, which is too small to be resolved here."]}, "run_times": {"this_property": ["r²SCAN single point, 2 runs (6 atoms): 8 s (75 k-points) and 10 s (192 k-points) on 4 vCPUs (Intel Xeon).", "r²SCAN single point with band energies, 2 runs (6 atoms, 75 k-points): 9 s (bands at 6 k-points) and 11 s (bands at 39 k-points) on 4 vCPUs (Intel Xeon).", "r²SCAN+SOC single point with band energies (6 atoms, 75 k-points, with a search for the band edges over many further k-points): 26 s on 16 vCPUs (Intel Xeon).", "Together these used 9.5 vCPU-minutes."]}}